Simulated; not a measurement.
{"formula": "KBa2P", "space_group": "R3m", "property": "relaxed structure and formation energy", "method": {"name": "r²SCAN+rVV10", "program": "dft"}, "notes": ["A learned potential took the relaxation's first steps, and DFT finished it. No distortion of lower symmetry was looked for, except any that an order of spins or orbitals brings, so the crystal may be unstable against one.", "The hull is built from a list of measured and predicted phases of these elements, in the same method. Most of those were relaxed by a learned potential and then loosely by DFT, which in a few left the potential's cell as it was.", "The states at the Fermi level are averaged over about 0.1 eV.", "A label such as Ba1 counts that element's sites, in the structure's order.", "The formation energy is relative to bcc K, bcc Ba and black P (measured enthalpies usually start from red P or else from white P, which lies higher)."], "caution": "Some of these results are doubtful; see the notes after them.", "values": {"formation_energy_eV_per_atom": -0.763, "energy_above_hull_meV_per_atom": 30, "cohesive_energy_eV_per_atom": 2.99, "band_gap_eV": 0.0, "states_at_fermi_level_per_eV_per_atom": 0.48, "unenhanced_sommerfeld_coefficient_mJ_per_K2_per_mol_of_atoms": 1.13, "density_g_per_cm3": 2.59, "volume_Å3_per_atom": 55.29, "magnetic_order": "ferromagnetic", "kind_of_order_is_decided_in_this_method": false, "net_moment_μB_per_formula_unit": 0.76, "dimensions_of_bonding": 3, "is_polar": true, "nearest_neighbours_Å": {"Ba–P": 3.17, "K–K": 4.64}, "neighbours": {"K": "6 K at 4.64 Å and 6 Ba (3 at 4.98 and 3 at 5.02 Å) [anticuboctahedron]", "Ba1": "3 P at 3.17 Å, 9 Ba (3 at 4.33 and 6 at 4.64 Å) and 3 K at 4.98 Å", "Ba2": "3 P at 3.18 Å, 9 Ba (3 at 4.33 and 6 at 4.64 Å) and 3 K at 5.02 Å", "P": "6 Ba (3 at 3.17 and 3 at 3.18 Å) [PBa₆ octahedron, angles 86 to 94°]"}, "lowest_mixture_of_other_formulas": [{"formula": "Ba5P3", "space_group": "P6_3/mcm", "share_of_atoms": 0.667, "formation_energy_eV_per_atom": -1.191, "structure_is_by_analogy": true}, {"formula": "K", "share_of_atoms": 0.25}, {"formula": "Ba", "share_of_atoms": 0.083}], "energy_above_that_mixture_meV_per_atom": 30}, "structure": {"cell": {"a": 4.644, "c": 35.52}, "sites": [["K", "3a", 0, 0, 0], ["Ba", "3a", 0, 0, 0.2151], ["Ba", "3a", 0, 0, 0.4527], ["P", "3a", 0, 0, 0.834]], "relaxed_in": "r²SCAN+rVV10", "before_relaxation": {"source": "a calculated one from the Alexandria database", "space_group": "R3m", "cell": {"a": 4.662, "c": 35.781}, "sites": [["K", "3a", 0, 0, 0], ["Ba", "3a", 0, 0, 0.2153], ["Ba", "3a", 0, 0, 0.4528], ["P", "3a", 0, 0, 0.8341]]}}, "notes_on_the_results": {"notes": ["Through its 3 P, each Ba shares edges with 3 Ba, and corners with 9 Ba (Ba–P–Ba 94 to 180°). That count leaves out K.", "Another structure of this formula, one from Alexandria in space group P-3m1, lies 5 meV per atom above the crystal, which counts as a tie, and has nearly the same volume.", "The magnetic order is undecided, since no order with opposed spins was tried. DFT often gives a metal weak moments that the real one lacks, so this one's may not be real."], "on_the_method": {"known_error": "On compounds with a large volume per atom in our tests, it missed measured formation enthalpies by 0.06 eV per atom and volumes by 1.7% on average. Its competing phases and elements may have used any of our builds. Put on one zero, their energies agreed within 0.13 meV per atom in nine of ten, but about one magnetic run in fifty ended in another state."}}, "run_times": {"relaxation_and_ground_state": ["The learned potential PET-MAD, first guess at the structure, which DFT may not use (4 atoms): 13 s on 4 vCPUs (Intel Xeon).", "r²SCAN+rVV10 single point, 4 runs (4 atoms): from 5 s (169 k-points, light settings) to 19 s (49 k-points, spin-polarised) on 4 vCPUs (Intel Xeon), summing to 42 s.", "r²SCAN+rVV10 relaxation, 3 runs (4 atoms): from 15 s (1,058 k-points, 2 steps) to 42 s (1,058 k-points, spin-polarised, 4 steps) on 16 vCPUs (Intel Xeon), summing to 79 s.", "r²SCAN+rVV10 relaxation (4 atoms, 242 k-points, 6 steps): 22 s on 4 vCPUs (Intel Xeon).", "r²SCAN+rVV10 single point with band energies (4 atoms, 1,058 k-points, bands at 126 k-points, spin-polarised): 28 s on 16 vCPUs (Intel Xeon).", "Together these used 34 vCPU-minutes."]}}